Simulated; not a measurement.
{"film": "amorphous In–Ge oxide (In:Ge = 5:1)", "atoms_in_a_cell": {"In": 50, "Ge": 10, "O": 95}, "method": "Plane-wave PAW calculations in our DFT code, on periodic amorphous cells of 52 to 72 metal atoms, which a learned potential quenched and r²SCAN relaxed. The other methods are single points there, and the nuclei are at rest. DD-PBE0 has 1/ε∞ of exact exchange, and HISS is a double range-separated hybrid. DD-RSH-CAM has Thomas and Fermi's range here, counting any filled outer d shells, which isn't fitted to ε(q) as the published method's is. In the gaps that share is 0.26 and that range 1.27 Å⁻¹, while for ε∞ DD-PBE0's share is 1.11 over r²SCAN's ε∞ of the cell. The structures are from the one k-point (¼, ¼, ¼), and the levels and masses from a 2×2×2 mesh that includes Γ. Permittivities are by perturbation theory, with the field on a shifted 2×2×2 mesh in r²SCAN, and at that one k-point in DD-PBE0, which lowered a hybrid's ε∞ by 1% in a cell of InGaZnO₄. The middle of the smooth cutoff is at 540 eV, or 510 in the hybrids and 570 in TASK, and the ageing's trials were at 330.", "film's_making": "The film is modelled by 6 cubic and periodic cells of 155 atoms, with no surface and no hydrogen of their own. They're fully oxidised (In at +3, Ge at +4), so no cation dopes them, and they have no carriers. A learned potential cooled each from a melt, at 30 K/ps from 1,900 to 700 K, at no pressure. Its cations began mixed at random, and cells so small can't show whether they would separate. 1 more of this film's cells was dropped for beginning to crystallise. r²SCAN relaxed the cells to zero pressure, though a cube keeps a shear stress, mostly of 1 to 2 GPa, and aged them: it put a vacancy (neutral, and +2) or a proton at each O, or a hydride beside each metal atom, relaxed, undid that and relaxed again, and kept forms that were over 0.04 eV lower with no O–O or metal–metal bond. A wider search can still find lower ones. A sputtered or ALD film isn't made so, and its structure may differ.", "definitions": "The gap is from the highest filled level to the lowest empty one. The former is a localised tail state, so it isn't a Tauc gap. An edge's zero is the electrostatic potential within 0.5 Å of the O nuclei, less the free atom's, as a mean. It depends on the PAW datasets, so only changes between films in one method mean anything. Those aren't band offsets, since the zero moves with O's neighbours, as a core level does. The mass is the mean of three at the conduction band's minimum, with no carriers. The ions' part is harmonic and at fixed strain, and one soft mode can raise it greatly, so a film's is its cells' median. A metal atom is bonded to each O within 2.65 Å for In and 2.35 Å for Ge. The number of atoms that a state is spread over is the inverse of the sum of their shares' squares. Bragg strength is the mean of the three largest |⟨exp(ik·r)⟩|², and crystal-like atoms are counted by Steinhardt's q₆, each for the more ordered of the cations and the anions. A cell that passed 0.35 or 25% was dropped.", "known_errors": "The following tests are of the same methods in amorphous In–Ga–Zn oxides, and not in this film. In one cell of InGaZnO₄, Γ alone gave gaps within 0.05 eV (1.1%) of this mesh's in r²SCAN, TASK, HSE06, PBE0, DD-RSH-CAM and G₀W₀, and finer meshes raised r²SCAN's ε∞ by 0.4%. G₀W₀'s gap there, at Γ, was 21% wider from HSE06 than from r²SCAN. Before any ageing, eight cells of InGaZnO₄ that were three times as large had mean gaps at Γ 11 ± 4% narrower in r²SCAN and 7 ± 2% in HSE06 than eight of 168 atoms (with standard errors). So the gap isn't converged in size, probably since a larger cell holds a deeper tail state. In r²SCAN those cells were 1.3 ± 0.8% denser, and their mean bonds 0.1 to 0.2% longer. For ten cells drawn at random across the films, r²SCAN in VASP (at 600 eV, with its own PAW datasets) gave gaps at Γ 1.2 to 2.7% narrower than our DFT code's, and pressures of 0.8 to 1.1 GPa, which our DFT code's stiffnesses turn into 0.8 to 1.2% more volume. With harder datasets, at 750 eV and Γ alone, one of them had −0.6 GPa.", "lab_check": "Measured amorphous oxides with Sn, Si or Mg were compared with the nearest of our films, or with a mean of two. Films with W, Al, Hf or any other added cation weren't checked, nor were any masses, edges or permittivities. Four densities, of In–Si and In–Sn oxides, were 7.2% off in r²SCAN (root mean square), and their changes by 60% of the measured ones, which misses our bars of 5 and 50%. In–Si's three were 5 to 9% too high and In–Sn's 4% too low, but they were measured in different ways. With no bar set, ours were 16 and 21% denser than an ALD Sn–Zn oxide and SnO₂ from solution. The peaks of nine In–O, Sn–O and Zn–O bond lengths were 0.8% off (root mean square), within our bar of 2%. Against six measured gaps of oxides with Sn or Mg, HSE06's were 17 to 45% too narrow (31% on average), which misses our bar of 15%, r²SCAN's 63% and TASK's 36%, while DD-RSH-CAM's were on average 18% too wide. HISS's and DD-PBE0's were 12 and 15% off, either way (root mean squares). No method gave the changes from film to film better than guessing none, though the papers' ways of reading a gap differ by about as much as their films do. A measured gap is an extrapolated onset, which leaves out the tail states that set these.", "network_in_r²SCAN": {"percent_of_atoms_by_their_number_of_bonds": {"In": {"4": 2, "5": 41, "6": 54, "7": 3}, "Ge": {"4": 70, "5": 30}, "O": {"2": 2, "3": 58, "4": 40, "5": 0}}, "bonds'_quartiles_Å": {"In–O": [2.109, 2.162, 2.236], "Ge–O": [1.75, 1.772, 1.802]}, "percent_of_linked_polyhedra_that_share": {"a corner": 71, "an edge": 28, "a face": 1}, "radius_of_a_cell's_widest_void_to_the_nuclei_Å": 2.5, "Bragg_strength": 0.2, "percent_of_crystal-like_atoms": 2, "mean_Bader_charges_e": {"In": 1.95, "Ge": 2.46, "O": -1.29}}, "edge_states_in_HSE06": {"highest_filled": {"atoms_that_it_is_spread_over": 8, "percent_on": {"In": 6, "Ge": 0, "O": 94}}, "lowest_empty": {"atoms_that_it_is_spread_over": 139, "percent_on": {"In": 43, "Ge": 4, "O": 53}}}, "warnings_on_these_values": ["permittivities: soft_polar_mode (in 6 of 6 cells)", "DD-PBE0's ε∞: coarse_field_mesh (in 6 of 6 cells)"], "values": {"gap, in eV": {"mean": {"r²SCAN": 1.26, "TASK": 2.18, "HSE06": 2.22, "HISS": 3.15, "DD-PBE0": 3.01, "DD-RSH-CAM": 3.71}, "standard_deviation_over_cells": {"r²SCAN": 0.09, "TASK": 0.11, "HSE06": 0.1, "HISS": 0.11, "DD-PBE0": 0.1, "DD-RSH-CAM": 0.11}}, "valence edge against a reference at the O atoms, in eV": {"mean": {"r²SCAN": -10.35, "TASK": -10.87, "HSE06": -11.06, "HISS": -12.08, "DD-PBE0": -11.54, "DD-RSH-CAM": -12.26}, "standard_deviation_over_cells": {"r²SCAN": 0.08, "TASK": 0.09, "HSE06": 0.08, "HISS": 0.1, "DD-PBE0": 0.09, "DD-RSH-CAM": 0.11}}, "conduction edge against a reference at the O atoms, in eV": {"mean": {"r²SCAN": -9.1, "TASK": -8.69, "HSE06": -8.84, "HISS": -8.93, "DD-PBE0": -8.54, "DD-RSH-CAM": -8.55}, "standard_deviation_over_cells": {"r²SCAN": 0.03, "TASK": 0.04, "HSE06": 0.03, "HISS": 0.03, "DD-PBE0": 0.04, "DD-RSH-CAM": 0.04}}, "electron's effective mass, in m₀": {"mean": {"r²SCAN": 0.212, "TASK": 0.261, "HSE06": 0.232}, "standard_deviation_over_cells": {"r²SCAN": 0.006, "TASK": 0.006, "HSE06": 0.005}}, "optical permittivity ε∞": {"mean": {"r²SCAN": 4.26, "DD-PBE0": 3.85}, "standard_deviation_over_cells": {"r²SCAN": 0.06, "DD-PBE0": 0.06}}, "ions' part of the static permittivity": {"median": {"r²SCAN": 11.2}, "standard_deviation_over_cells": {"r²SCAN": 0.8}}, "density, in g/cm³": {"mean": {"r²SCAN": 6.45}, "standard_deviation_over_cells": {"r²SCAN": 0.11}}, "mean In–O bond, in Å": {"mean": {"r²SCAN": 2.188}, "standard_deviation_over_cells": {"r²SCAN": 0.007}}, "mean Ge–O bond, in Å": {"mean": {"r²SCAN": 1.791}, "standard_deviation_over_cells": {"r²SCAN": 0.02}}, "mean number of bonds of In": {"mean": {"r²SCAN": 5.57}, "standard_deviation_over_cells": {"r²SCAN": 0.1}}, "mean number of bonds of Ge": {"mean": {"r²SCAN": 4.3}, "standard_deviation_over_cells": {"r²SCAN": 0.21}}, "mean number of bonds of O": {"mean": {"r²SCAN": 3.39}, "standard_deviation_over_cells": {"r²SCAN": 0.07}}}, "ageing_in_r²SCAN": {"trials": 3450, "distinct_lower_forms_found,_summed_over_their_rounds": 16, "lower_forms_taken": 8, "each_cell's_fall_in_energy_eV": [0.0, 0.07, 1.42, 0.0, 0.55, 0.0], "like_trials_afterwards_at_random_sites": 144, "falls_of_over_0.04_eV_in_those": []}, "note_on_the_runs": "A run of the ageing, or of its test, holds up to about 50 relaxations, of which only the longest gives the steps and atoms below. A figure in a warning there is one run's.", "run_times": ["anneals by molecular dynamics, and relaxations with a learned potential, and not DFT, 3 runs (155 atoms): 117 to 1,089 s each on one shared H100.", "r²SCAN relaxation of the atoms and the volume, in our DFT code, 13 runs (155 atoms): 34 to 192 s each on 16 vCPUs (AMD EPYC, Intel Xeon).", "rough r²SCAN relaxations that age the cell, in our DFT code, 1152 runs (154 to 156 atoms): 141 to 1,972 s each on 8 vCPUs (AMD EPYC, Intel Xeon).", "permittivities by perturbation theory, in r²SCAN and then DD-PBE0, in our DFT code, 6 runs (155 atoms): 75 to 102 s each on one H100.", "single points in r²SCAN, TASK, HSE06, HISS, DD-PBE0, DD-RSH-CAM, with the search for lower states, in our DFT code, 6 runs (155 atoms): 150 to 205 s each on one H100.", "effective masses by perturbation theory, in r²SCAN, TASK and HSE06, in our DFT code, 6 runs (155 atoms): 20 to 27 s each on one H100.", "r²SCAN relaxations that test the cell's ageing, in our DFT code, 6 runs (154 to 156 atoms): 1,710 to 4,470 s each on 16 vCPUs (AMD EPYC, Intel Xeon).", "r²SCAN relaxations of the ageing's lower forms, in our DFT code, 7 runs (155 atoms): 41 to 635 s each on 16 vCPUs (AMD EPYC, Intel Xeon)."]}